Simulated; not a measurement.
{"formula": "C10H8N6Se2Zn", "space_group": "Cmce", "property": "surface energy and band edges", "of": {"face": "(1 3 0)", "termination": "H, with HSe at 0.53 Å, C2H (out of C4H2N) at 0.85 Å, N at 1.09 Å, C at 1.23 Å, C2HN (out of C4H2N) at 1.82 Å, H at 2.28 Å, N at 2.37 Å, Zn at 2.49 Å, N at 2.61 Å and HSe at 2.81 Å beneath it as cut"}, "method": {"name": "r²SCAN+rVV10 on a slab, with HSE06 for the band edges that are marked so", "program": "dft", "known_error": "In our tests on ten faces, ionisation energies were on average 0.4 eV off in HSE06 and 0.8 in r²SCAN, and up to 1.1 and 1.7 too low (MgO), and seven faces' affinities 0.3 and 0.4 eV off on average, and up to 0.9 and 1.2; the surface energy is untested."}, "notes": ["The band edges are the crystal's own, and leave out the face's states in the gap.", "Layers, chains or molecules can stay where they began, with forces under the limit, so the outer atoms' moves are unsure.", "The cut isn't flat, but goes round some atoms.", "The cut breaks 1.4 Zn–N (2.28 Å) bonds per nm², for the two new faces together.", "The slab is bare and stoichiometric. A learned potential (PET-OMat) chose its cut, and r²SCAN+rVV10 relaxed it from the crystal's own positions, with its middle held. A reconstruction may have been missed.", "The remaining notes are on the crystal's structure and ground state.", "The gap in r²SCAN+rVV10 is typically 20 to 30% too narrow, by our tests."], "caution": "Some of these results are doubtful; see the notes after them.", "values": {"surface_energy_J_per_m2": 0.19, "ionisation_energy_eV": 6.14, "electron_affinity_eV": 3.91, "ionisation_energy_hse06_eV": 6.55, "electron_affinity_hse06_eV": 3.51, "gap_at_face_eV": 1.65, "filled_surface_states_above_valence_top_eV": 0.58, "tensile_surface_stress_averaged_over_directions_N_per_m": 0.1, "outer_atoms_move_out_from_slab_middle_A": {"H": 0.24}}, "structure": {"cell": {"a": 9.405, "b": 15.651, "c": 8.78}, "sites": [["Zn", "4a", 0, 0, 0], ["C", "8e", 0.25, 0.0254, 0.25], ["C", "8e", 0.25, 0.1962, 0.25], ["C", "8f", 0, 0.1194, 0.7293], ["C", "16g", 0.1728, 0.15, 0.1445], ["N", "8f", 0, 0.1021, 0.86], ["N", "16g", 0.1672, 0.0645, 0.1482], ["H", "8e", 0.25, 0.2654, 0.25], ["H", "8e", 0.25, 0.4563, 0.25], ["H", "16g", 0.1129, 0.1814, 0.0553], ["Se", "8f", 0, 0.1435, 0.5339]], "relaxed_in": "r²SCAN+rVV10", "starting_structure": "a measured one from the Crystallography Open Database", "slab": {"atoms": 270, "thickness_A": 22.8, "surface_cell": {"a": 8.78, "b": 16.13, "gamma": 90.0}}}, "ground_state": {"method": "r²SCAN+rVV10", "program": "dft", "energy_above_hull_meV_per_atom": 270, "magnetic_order": "none"}, "notes_on_the_results": {"notes": ["Relaxing moves Se atoms by up to 2.6 Å, so the values are of a face that has rearranged, and may no longer end as it was cut.", "Another cut of this face gives 0.19 J/m², as the mean of its two sides.", "The remaining notes are on the crystal's structure and ground state.", "Its volume ends 6% smaller and its cell's b ends 6% shorter than in the measured structure from which it began. The calculation leaves out thermal and zero-point expansion."]}, "run_times": {"this_property": ["The learned potential PET-OMat, first guess at the structure, which DFT may not use (54 atoms): 23 s on 4 vCPUs (AMD EPYC).", "The learned potential PET-OMat, screening and relaxations of candidate slabs, 5 runs: from 7 s (at most 128 atoms) to 21 min (at most 200 atoms, 7 faces) on 16 vCPUs, summing to 42 min.", "r²SCAN+rVV10 single point, 17 runs: from 11 s (108 atoms, 4 k-points, cell with vacuum) to 4.4 min (270 atoms, 6 k-points, cell with vacuum) on 16 vCPUs, summing to 26 min.", "r²SCAN+rVV10 relaxation in a fixed cell, 8 runs (cell with vacuum): from 45 s (162 atoms, 2 k-points, 9 steps) to 7.2 min (162 atoms, 2 k-points, 20 steps) on 16 vCPUs, summing to 30 min.", "r²SCAN+rVV10 single point with band energies, 5 runs: from 11 s (54 atoms, 3×3×3 k-mesh, bands at 1 k-point) to 9.6 min (270 atoms, 6 k-points, bands at 14 k-points, cell with vacuum) on 16 vCPUs, summing to 18 min.", "HSE06 single point with band energies (54 atoms, 3×3×3 k-mesh, bands at 4 k-points): 34 s on 32 vCPUs (AMD EPYC).", "HSE06 single point, 3 runs (cell with vacuum): from 98 s to 5.8 min (both of those: 162 atoms, 2 k-points) on 16 vCPUs, summing to 9.5 min.", "Together these used 34 vCPU-hours.", "These runs were for 4 cuts of its faces together."]}}